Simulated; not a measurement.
{"film": "Rh", "face": "Rh(100)", "precursor": "RhCp(CO)2", "co_reactants": ["HCOOH"], "abbreviations": {"CpH": "cyclopentadiene, C5H6", "Cp": "cyclopentadienyl, C5H5"}, "about": "A calculated cycle of thermal atomic layer deposition (ALD), in growth on one face of the film itself, so it says nothing of nucleation on another material. Its values are calculated, and use a measurement only where they say so. The precursor and the process may never have been tried, and volatility wasn't calculated. * marks an adsorbed species, (g) a gas and (s) a solid. Formulas show which atoms are joined, and no multiple bonds.", "caveat": "In rev-vdW-DF2's tests of this slab with Cl, CO and an adatom, a finer k-mesh than the energies' moved an energy of adsorption by up to 0.01 eV (0.6%), a wider cell (where the site was the same) by 0.007 eV (0.4%), and more held layers by 0.02 eV (1.1%), where the percentages are of those energies' mean size.", "series": ["Thermal ALD on Rh(100) with HCOOH, in which the metal's precursor changes", "Thermal ALD on Rh(100) from RhCp(CO)2, in which the co-reactant changes", "Thermal ALD from RhCp(CO)2 and HCOOH, in which the film or its face changes"], "conditions": "RhCp(CO)2 at 10 Pa for 2 s, then HCOOH at 100 Pa for 10 s, each followed by 5 s in vacuum.", "method": {"slab": "The slab was cut from the crystal at rev-vdW-DF2's lattice (a = 3.811 Å), and is 7.6 Å thick, with its lowest 60% of atoms held. In rev-vdW-DF2 its surface energy is 14% above that of the lowest face that was tried, (111).", "dft": "Plane-wave PAW DFT in our DFT code. Each adsorbed fragment and each step was calculated alone on a slab about 11 to 14 Å wide. Learned potentials proposed poses and paths, and rev-vdW-DF2 gave the structures and the adsorbates' harmonic vibrations. r²SCAN+rVV10, optB88-vdW and RPBE are single points on those. optB88-vdW is close kin to rev-vdW-DF2, so their agreement shows little. RPBE has no dispersion, and can leave a molecule unbound on those structures, which acts as a false barrier to its landing, so its kinetics means little for bulky precursors.", "network": "The steps were listed by rule: the loss of each ligand, the scissions of small fragments, chosen transfers of H and of ligands, and the ways to volatile products. A step outside that list may be faster. A metal complex or silane that any of our cycles doses is taken only in the pose in which it lands, even where a step makes it on the face. Some have a form that is lower by 0.2 to about 2 eV, so such a step can be far too slow. A larger ligand breaks down only by the one or two routes that a rough search with the learned potential PET-MAD found easiest, and takes H in one order. That choice matters: for one Ru precursor, adding other cycles' carbon fragments cut the growth 7 to 600 times, and the precursor's own deposition thousands of times.", "rates": "Harmonic transition-state theory, on the adsorbates' own modes less a saddle's lowest, with those under 50 cm⁻¹ raised to that, and ideal gases with their full entropy. There's no tunnelling, and equivalent paths count once. Diffusion and a molecule's landing in its adsorbed state are assumed to have no barrier. An atom joins or leaves a solid, with no barrier, as a bare adatom. On a flat face a lone one usually lies well above the solid, so the last ligand may leave more easily at a real step or island. A metal atom can also do so with one of the face's O, as at a kink, and in a further run with one halogen. Either can give etching, which may or may not be real. Where DFT's layers of a compound film's own elements, or of Al or Zn, gather into islands, atoms also pass straight between those and the solids, which can speed etching as well as growth, though a step's values are a lone adatom's. Other atoms first have to leave theirs.", "simulation": "Our own mean-field rate equations, with 15 sites a nm² and nothing fitted to measurements, ran from the clean face for up to 100 cycles. Residues can go on building up for thousands, so even a growth that isn't marked as still changing may later fall, or stop. By-products never return, one with a metal, Si or B but no C or H leaves no faster than its vapour pressure in that functional allows (where it isn't also a reactant, and the calculated solids and 100 Pa of O2 can make it up; RPBE's is often many powers of ten above the others', and can give false etching), and the face keeps its structure. In a cycle, residues stay on top and block the face, and a solid that their chemical potentials favour is only noted. The precursor was also run by itself, on the steps that all its cycles on this face share, and once more with its metal's carbides, nitrides, oxides and phosphides free to grow and one atomic layer of the film within reach. Any carbon of its own can also become graphite, with no barrier, in a third such run, and in no other. In those three its own O, and its N except on a nitride, are crowded as its other fragments are. No other solid has a surface of its own, so the model can miss the growth of an oxide that ends a real window. The cycles ended sooner only where they repeated exactly, or were very slow to integrate. Any others are marked as still changing if their deposit varied by over 5% plus 0.005 atoms a nm² in the last 30, unless they swing. A swing's mean can depend on the time steps. Bare foreign adatoms that are under 1e-20 a site name no solid, unless the face also holds islands of them, or bare carbon chains.", "crowding": "A fragment's binding weakens as in DFT's layers of it, or of one with the same two or more atoms other than H, and steeply beyond the densest, which a small cell can make too sharp for a large ligand. Any other, and NH3, is raised by the layer's spreading pressure times its van der Waals footprint, and if it's volatile by at most its binding. Any attraction in DFT's layers is left out, unless single atoms gather into islands. A gas with a calculated vapour pressure counts as volatile above 1e-4 Pa, a sharp switch that can itself start or stop the growth. Only this cycle's own layers lend their curves, so another cycle on this face may crowd the same fragment differently. A molecule that may lie on top of the layer takes almost no room, so one that evaporates slowly can pile up past a layer. A metal complex's saddle is raised as its reactants are, and any other by the mean of its two sides. There are no hydrogen bonds between unlike species, so NH3 and H2O are hindered too much. In 5678 of our rev-vdW-DF2 calculations of a fragment or a saddle in a layer of another, made after this rule was chosen, the mean rise was 0.52 eV, and 0.80 eV by this rule, whose mean error was 0.50 eV (77% of the rises' mean size). 40% of those layers were of O, CO, Cl or F, and 75% on pure metals. A full layer can jam, since a step's products need their whole size in it, which can give a false lack of growth. Growth can be very sensitive to those sizes: making one residue 7% smaller cut one cycle's a hundredfold, and giving fragments that differ only in H their own sizes, in place of one, moved some onsets by over 200 K, in several functionals alike. The model also assumes that H crowds only H, that bare metal atoms crowd only each other, that a co-reactant's own O, N, halogen, Si, B, Al or Zn species crowd only each other (but for O beside a halide or oxide precursor), and that all the rest crowd each other. In DFT's layers those groups do crowd each other. The assumption stands in for a real layer's defects and for reactions on top of it, so the groups' amounts can add up to more than a real face holds. One further run has a single group. Where a layer was calculated in two cells, and its lone fragment binds more strongly in the wider one than in the narrower, that gain is left out, as is any smaller repulsion."}, "checks_against_measurements": ["This model missed our pass mark against published processes (70% of each outcome right, and temperatures within 50 K, better than guessing their median and 75% in order). So did an earlier version, whose cases guided its changes. It ran at its own doses, on flat faces, and is fitted to no case, but wasn't built blind to any. Growth counted, self-limited or not, at any temperature that the paper tried, unless one foreign solid stayed favoured. The figures are rev-vdW-DF2's. Its new cases are too few for a pass. Of 6 processes that grew the metal, it grew it in 3, but all of those are just old cases with one more dose. In 6 that grew an oxide or a nitride, it grew no metal, but nothing else either. For 7 precursors, its temperatures of decomposition were a mean 219 K from the published ones (42% of the absolute temperature; +162 K with its sign), or 120 K (23%; +40 K) if their carbon can become graphite, against 85 K for guessing their median. Many of the published ones are only upper bounds, and one is disputed. On the old cases, which are no test of the changes, it grew the metal in 19 of the 24 that did (RPBE in 4, and rev-vdW-DF2 in 2 if every adsorbate crowds every other), and wrongly in 3 of the 11 that didn't. It was off by 78 K (16%; +58 K) in 18 lowest reported temperatures of growth, against 47 K for guessing, and by 267 K (50%; +255 K) in 8 of decomposition, or 126 K (24%; +37 K) with graphite, against 86 K. Temperatures outside 50 to 650 °C count as those ends, and without graphite 9 of the 15 precursors didn't decompose below 650 °C. Most of the processes that grew the metal burn the ligands of Ru, Rh or Ir, and none confirms the model's growth from a chloride, or of a silicide or an aluminide.", "The model also missed our pass mark on published processes for Co, Cu, Ni, Pt, W and four nitrides, with no silicide or aluminide among them. They were listed beforehand, but the model was then changed after runs on closely related cycles, and a few weren't calculated. In rev-vdW-DF2 it grew the metal in 13 of 15 that did (7 if every adsorbate crowds every other, and 4 in RPBE), though two of those were only a Cu precursor's own decomposition. The count stayed at 13 until more of nitrogen's steps were added, which made it 14, but that came after these results had been seen, so the gain is no test. It grew the metal in just 2 of 12 more that had been set aside as poorer tests. It grew a conducting nitride in 2 of 10 that did, and only from 450 °C. Of 28 that gave an oxide, another nitride or nothing, it wrongly grew the conductor in 11 (4 with that crowding), and nothing in 14. With O₂ or O₃ as the only co-reactant, all 12 processes of Co, Cu, Ni and W really gave oxides, but it gave the metal in 7. It was off by a mean 122 K (23% of the absolute temperature; +89 K with its sign) in 11 lowest reported temperatures of growth, most of all on the nitrides, against 79 K for guessing their median. In 11 temperatures of decomposition, many only bounds and none on Cu or Ni, it was off by 264 K (51%; +264 K), or 135 K (26%; +84 K) with graphite, against 66 K. Those figures count as 650 °C the 2 that didn't grow below that, and the 7 that didn't decompose (1 with graphite).", "Against the tabulated enthalpies of 26 whole reactions of 12 precursors (halides, carbonyls and RuO₄), for each molecule of precursor, the mean absolute error was 1.57 eV (47% of the mean size) in rev-vdW-DF2, 1.59 (47%) in r²SCAN+rVV10, 1.94 (57%) in optB88-vdW and 1.76 (52%) in RPBE. Every one was too far uphill in every method, so the methods' spread doesn't show this error. VASP repeated three of them in all but RPBE, and was a further 0.05 to 0.36 eV uphill (2% to 13% of the error). In rev-vdW-DF2, 93 differences between them of over 0.3 eV (5.1 on average) were 15% off, and 95% had the right sign. So rev-vdW-DF2 missed our pass mark (0.5 eV and 15%). For 3 that burn two precursors' ligands, the mean absolute error was 5.53 eV (8.9% of the mean size) in rev-vdW-DF2, 4.46 (7.1%) in r²SCAN+rVV10, 5.67 (9.1%) in optB88-vdW and 4.88 (7.8%) in RPBE. So rev-vdW-DF2 missed our pass mark (the same).", "Against 15 barriers of small molecules on Ru, Rh, Ir and NiAl, derived from measurements (three are those of functionals that match molecular beams, one of them RPBE), the mean absolute error was 0.41 eV (46% of the mean size) in rev-vdW-DF2, 0.50 (55%) in r²SCAN+rVV10, 0.35 (39%) in optB88-vdW and 0.16 (18%) in RPBE. On average rev-vdW-DF2 put the 7 from the gas 0.56 eV (77%) too low, the 5 splittings on the surface 0.29 eV (31%) too low and the 3 recombinations 0.28 eV (22%) too high. In rev-vdW-DF2, 29 differences between them of over 0.2 eV (0.87 on average) were 58% off, and 86% had the right sign. So rev-vdW-DF2 missed our pass mark (0.2 eV and 25%, with differences under 50% off and 85% right in sign). RPBE met it. Trends between faces are barely tested. No measured case had a halogen, a precursor or a large ligand, or was on Mo or a silicide.", "Against 9 binding energies of H, O and small molecules on Ru, Rh and Ir, derived from measurements, the mean absolute error was 0.33 eV (29% of the mean size) in rev-vdW-DF2, 0.49 (43%) in r²SCAN+rVV10, 0.33 (29%) in optB88-vdW and 0.29 (25%) in RPBE. In rev-vdW-DF2, all of them were too strong. RPBE's error is mostly that of NH₃ and two alkanes, which it binds too weakly or not at all. In rev-vdW-DF2, 7 differences between them of over 0.2 eV (0.61 on average) were 25% off, and 100% had the right sign. So rev-vdW-DF2 missed our pass mark (0.2 eV and 25%, with differences under 50% off and 85% right in sign). Trends between faces are barely tested. No measured case had a halogen, a precursor or a large ligand, or was on Mo or a compound."], "this_network": {"fragments": 82, "steps": {"with a saddle": 118, "with no saddle on their lowest proposed path": 1, "with an estimated top": 1}, "layers": 13}, "how_steps_are_given": "Each functional's list is the reaction energy and the barrier (electronic, in eV), and log10 of the rate constant per second at 200, 300 and 400 °C. All are for the bare face, and count from reactants that lie apart, so crowding changes them. A rate is the constant times each reactant's coverage, and a landing's is for one site at its dose's pressure. The bonds and the prefactor are rev-vdW-DF2's, and the prefactor goes with the electronic barrier at 300 °C. The lists of fastest steps rank only scissions, chosen transfers and desorption, and not additions or most other reverse steps, which may be faster.", "cycle": {"simulation": "rev-vdW-DF2's at 450 °C", "outcome": "self-limited growth, with solid C favoured", "its mean cycle's balance for each Rh atom, to two figures, without traces but with side reactions, which an endless supply of gas can make huge": "RhCp(CO)2(g) + 350000 HCOOH(g) → Rh(s) + 350000 CO2(g) + 0.42 C2H2(g) + 4400 CO(g) + 350000 H2(g) + 4400 H2O(g)", "route": "One closed route along that cycle's net flows, for one unit of Rh. Others run beside it, so its net reaction needn't be the balance.", "net": {"reaction": "RhCp(CO)2(g) + 5 HCOOH(g) → Rh(s) + 12 CO(g) + 15/2 H2(g)", "electronic energy, and free energy at 200, 300 and 400 °C with each gas at 1 bar, in eV": {"rev-vdW-DF2": [13.03, 2.0, 0.14, -1.74], "r²SCAN+rVV10": [14.14, 3.11, 1.25, -0.62], "optB88-vdW": [12.08, 1.05, -0.81, -2.68], "RPBE": [11.35, 0.33, -1.54, -3.41]}, "agreement": "The functionals disagree on the sign at 300 °C, where they differ by up to 2.79 eV, or 298% of its mean size.", "by_other_methods": {"about": "Enthalpy at 298 K, partly from measurement. The gases and the solid's free atoms are in each method, in Gaussians, with rev-vdW-DF2's vibrations. The atoms condense by their elements' measured enthalpies of sublimation (CRC Handbook, 2000), and a compound forms from its elements in rev-vdW-DF2. It has no spin–orbit coupling, whose lowering of a heavy atom would put deposition further downhill. No rate or simulation uses it. Against the tabulated enthalpies of 12 reductions of gaseous halides and oxides by H₂, the mean absolute error was 0.46 eV (20% of the mean size) in ωB97M-V, 0.55 (23%) in ωB97M(2) and 0.35 (15%) in CCSD(T). So ωB97M-V missed our pass mark (0.5 eV and 15%). On the 26 reactions by which the slabs' methods were checked, the mean absolute error was 0.72 eV (21% of the mean size) in ωB97M-V, 0.85 (25%) in ωB97M(2) and 0.32 (9.4%) in CCSD(T). On the 3 that burn ligands, the mean absolute error was 1.68 eV (2.7% of the mean size) in ωB97M-V, 1.68 (2.7%) in ωB97M(2) and 0.32 (2.1%) in CCSD(T) (on the 1 that gave a value). No scored case had Rh or Ir.", "enthalpy_at_25_°C_eV": {"CCSD(T)": 7.24, "ωB97M-V": 7.54, "ωB97M(2)": 7.91}}}, "doses": [{"dose": "RhCp(CO)2", "sum": "RhCp(CO)2(g) → Rh(s) + 2 CO(g) + 5/2 H2(g) + 5 C*", "steps": [{"step": "RhCp(CO)2(g) → RhCp(CO)2*", "rev-vdW-DF2": [-4.12, 0.0, 3.7, 3.7, 3.7], "r²SCAN+rVV10": [-4.75, 0.0, 3.7, 3.7, 3.7], "optB88-vdW": [-3.96, 0.0, 3.7, 3.7, 3.7], "RPBE": [-1.67, 0.0, 3.7, 3.7, 3.7]}, {"step": "RhCp(CO)2* → RhCp(CO)* + CO*", "rev-vdW-DF2": [-0.39, 0.14, 11.5, 11.7, 11.9], "r²SCAN+rVV10": [-0.48, 0.13, 11.5, 11.8, 11.9], "optB88-vdW": [-0.39, 0.14, 11.4, 11.7, 11.9], "RPBE": [-0.35, 0.15, 11.4, 11.7, 11.9], "bonds_at_the_saddle": "Rh–C 2.53 Å", "log10_prefactor": 13.0}, {"step": "RhCp(CO)* → Rh(Cp)* + CO*", "rev-vdW-DF2": [0.03, 0.08, 11.9, 12.1, 12.2], "r²SCAN+rVV10": [0.18, 0.18, 11.4, 11.7, 11.9], "optB88-vdW": [-0.09, 0.05, 12.2, 12.3, 12.4], "RPBE": [-0.85, 0.0, 12.7, 12.7, 12.8], "bonds_at_the_saddle": "Rh–O 2.84 Å", "log10_prefactor": 12.8}, {"step": "Rh(Cp)* → Rh* + (Cp)*", "rev-vdW-DF2": [-0.43, 0.63, 5.9, 6.9, 7.6], "r²SCAN+rVV10": [-0.52, 0.53, 6.9, 7.7, 8.3], "optB88-vdW": [-0.39, 0.69, 5.3, 6.4, 7.2], "RPBE": [0.15, 1.29, -1.1, 1.1, 2.7], "bonds_at_the_saddle": "Rh–C 3.10 Å", "log10_prefactor": 12.4}, {"step": "(Cp)* → CHCHCHCHCH*", "rev-vdW-DF2": [0.54, 1.02, 2.1, 3.9, 5.2], "r²SCAN+rVV10": [0.43, 1.01, 2.1, 3.9, 5.2], "optB88-vdW": [0.61, 1.06, 1.7, 3.6, 4.9], "RPBE": [0.67, 1.07, 1.6, 3.5, 4.8], "bonds_at_the_saddle": "C–C 2.03 Å", "log10_prefactor": 12.8}, {"step": "CHCHCHCHCH* → CHCHCCHCH* + H*", "rev-vdW-DF2": [-0.42, 0.14, 12.4, 12.6, 12.7], "r²SCAN+rVV10": [-0.47, 0.14, 12.5, 12.6, 12.7], "optB88-vdW": [-0.42, 0.17, 12.1, 12.3, 12.5], "RPBE": [-0.39, 0.18, 12.0, 12.2, 12.4], "bonds_at_the_saddle": "C–H 1.53 Å", "log10_prefactor": 13.8}, {"step": "CHCHCCHCH* → CHCHCCHC* + H*", "rev-vdW-DF2": [0.38, 0.99, 3.9, 5.5, 6.7], "r²SCAN+rVV10": [0.3, 0.96, 4.2, 5.8, 6.9], "optB88-vdW": [0.46, 1.07, 3.0, 4.8, 6.1], "RPBE": [0.43, 1.03, 3.4, 5.2, 6.4], "bonds_at_the_saddle": "C–H 1.59 Å", "log10_prefactor": 14.2}, {"step": "CHCHCCHC* → CHCCHC* + CH*", "rev-vdW-DF2": [-0.61, 0.96, 4.0, 5.7, 6.8], "r²SCAN+rVV10": [-0.67, 1.0, 3.6, 5.3, 6.5], "optB88-vdW": [-0.46, 1.14, 2.1, 4.1, 5.5], "RPBE": [-0.57, 1.03, 3.3, 5.1, 6.3], "bonds_at_the_saddle": "C–C 1.71 Å", "log10_prefactor": 14.1}, {"step": "CHCCHC* → CHCCH* + C*", "rev-vdW-DF2": [-0.34, 0.83, 4.8, 6.3, 7.3], "r²SCAN+rVV10": [-0.46, 0.79, 5.1, 6.6, 7.6], "optB88-vdW": [-0.3, 0.9, 4.0, 5.6, 6.8], "RPBE": [-0.29, 0.9, 4.0, 5.6, 6.8], "bonds_at_the_saddle": "C–C 1.89 Å", "log10_prefactor": 13.5}, {"step": "CHCCH* → CHC* + CH*", "rev-vdW-DF2": [-0.73, 0.86, 4.3, 5.8, 6.9], "r²SCAN+rVV10": [-0.85, 0.86, 4.3, 5.8, 6.9], "optB88-vdW": [-0.63, 0.95, 3.4, 5.1, 6.3], "RPBE": [-0.68, 0.93, 3.6, 5.2, 6.4], "bonds_at_the_saddle": "C–C 1.79 Å", "log10_prefactor": 13.4}, {"step": "CHC* → C2* + H*", "rev-vdW-DF2": [0.84, 1.5, -1.5, 1.1, 2.9], "r²SCAN+rVV10": [0.73, 1.49, -1.4, 1.2, 3.0], "optB88-vdW": [0.82, 1.49, -1.4, 1.1, 3.0], "RPBE": [0.9, 1.55, -2.1, 0.6, 2.5], "bonds_at_the_saddle": "C–H 1.63 Å", "log10_prefactor": 14.3}, {"step": "C2* → 2 C*", "rev-vdW-DF2": [-1.88, 0.79, 4.3, 5.7, 6.7], "r²SCAN+rVV10": [-2.01, 0.79, 4.3, 5.7, 6.7], "optB88-vdW": [-1.68, 0.91, 3.0, 4.6, 5.8], "RPBE": [-1.75, 0.85, 3.7, 5.2, 6.3], "bonds_at_the_saddle": "C–C 1.80 Å", "log10_prefactor": 12.7}, {"step": "CO* → CO(g)", "times": "2", "rev-vdW-DF2": [2.12, 2.12, -6.1, -2.3, 0.3], "r²SCAN+rVV10": [2.33, 2.33, -8.4, -4.2, -1.3], "optB88-vdW": [2.06, 2.06, -5.5, -1.8, 0.7], "RPBE": [1.66, 1.66, -1.3, 1.7, 3.7], "log10_prefactor": 16.3}, {"step": "CH* → C* + H*", "times": "2", "rev-vdW-DF2": [-0.2, 0.64, 7.6, 8.6, 9.3], "r²SCAN+rVV10": [-0.31, 0.61, 8.0, 9.0, 9.6], "optB88-vdW": [-0.14, 0.74, 6.7, 7.8, 8.7], "RPBE": [-0.11, 0.73, 6.7, 7.9, 8.7], "bonds_at_the_saddle": "C–H 1.39 Å", "log10_prefactor": 14.3}, {"step": "2 H* → H2*, with no saddle by assumption", "times": "5/2", "note": "Many starts of H2* fell apart as they relaxed on the learned potential PET-MAD, so the simulation lets it split and rejoin with no saddle, beside any path that has one. DFT didn't test that.", "reaction_energy_eV": {"rev-vdW-DF2": 0.99, "r²SCAN+rVV10": 1.2, "optB88-vdW": 0.89, "RPBE": 0.8}}, {"step": "H2* → H2(g)", "times": "5/2", "rev-vdW-DF2": [0.05, 0.05, 11.3, 11.2, 11.2], "r²SCAN+rVV10": [0.08, 0.08, 11.0, 11.0, 11.0], "optB88-vdW": [0.07, 0.07, 11.1, 11.1, 11.1], "RPBE": [-0.05, 0.0, 12.4, 12.1, 11.9], "log10_prefactor": 11.7}, {"step": "Rh* → Rh(s)", "reaction_energy_eV": {"rev-vdW-DF2": -0.83, "r²SCAN+rVV10": -0.84, "optB88-vdW": -0.76, "RPBE": -0.67}}]}, {"dose": "HCOOH", "sum": "5 HCOOH(g) + 5 C* → 10 CO(g) + 5 H2(g)", "steps": [{"step": "HCOOH(g) → HCOOH*", "times": "5", "rev-vdW-DF2": [-0.79, 0.0, 5.1, 5.0, 5.0], "r²SCAN+rVV10": [-0.98, 0.0, 5.1, 5.0, 5.0], "optB88-vdW": [-0.82, 0.0, 5.1, 5.0, 5.0], "RPBE": [-0.17, 0.0, 3.3, 3.2, 3.1]}, {"step": "HCOOH* → HCO* + OH*", "times": "5", "rev-vdW-DF2": [-0.73, 0.28, 8.7, 9.2, 9.5], "r²SCAN+rVV10": [-0.97, 0.15, 10.2, 10.4, 10.5], "optB88-vdW": [-0.7, 0.3, 8.6, 9.1, 9.4], "RPBE": [-0.29, 0.67, 4.6, 5.8, 6.6], "bonds_at_the_saddle": "C–O 1.61 Å", "log10_prefactor": 11.7}, {"step": "HCO* → CO* + H*", "times": "5", "rev-vdW-DF2": [-0.65, 0.51, 9.2, 10.0, 10.6], "r²SCAN+rVV10": [-0.66, 0.45, 9.8, 10.5, 11.0], "optB88-vdW": [-0.65, 0.56, 8.7, 9.6, 10.2], "RPBE": [-0.87, 0.5, 9.4, 10.1, 10.7], "bonds_at_the_saddle": "C–H 1.43 Å", "log10_prefactor": 14.5}, {"step": "OH* → H* + O*", "times": "5", "rev-vdW-DF2": [0.03, 0.86, 5.6, 6.9, 7.8], "r²SCAN+rVV10": [-0.03, 0.95, 4.7, 6.1, 7.2], "optB88-vdW": [0.06, 0.92, 5.0, 6.4, 7.4], "RPBE": [0.17, 0.95, 4.6, 6.1, 7.1], "bonds_at_the_saddle": "O–H 1.44 Å", "log10_prefactor": 14.5}, {"step": "C* + O* → CO*", "times": "5", "rev-vdW-DF2": [-0.24, 1.76, -6.1, -2.8, -0.5], "r²SCAN+rVV10": [-0.05, 1.95, -8.1, -4.5, -2.0], "optB88-vdW": [-0.37, 1.76, -6.1, -2.8, -0.5], "RPBE": [-0.64, 1.67, -5.1, -2.0, 0.2], "bonds_at_the_saddle": "C–O 1.87 Å", "log10_prefactor": 12.6}, {"step": "CO* → CO(g)", "times": "10", "values": "as above"}, {"step": "2 H* → H2*, with no saddle by assumption", "times": "5", "values": "as above"}, {"step": "H2* → H2(g)", "times": "5", "values": "as above"}]}]}, "competing_reactions": {"fastest_steps_of_each_reactant_and_ligand": {"RhCp(CO)2*": [{"step": "RhCp(CO)2* → RhCp(CO)* + CO*", "values": "as above"}, {"step": "RhCp(CO)2* → Rh(CO)2* + (Cp)*", "rev-vdW-DF2": [-0.82, 10.1, 10.6, 11.0], "r²SCAN+rVV10": [-0.84, 0.31, 9.7, 10.3, 10.8], "optB88-vdW": [-0.89, 0.16, 11.3, 11.6, 11.9], "RPBE": [-1.09, 0.03, 12.6, 12.7, 12.8], "bonds_at_the_saddle": "Rh–C 2.49 Å", "log10_prefactor": 13.0}, {"step": "RhCp(CO)2* → Rh(cyclo[CCHCHCHCH])(CO)2* + H*", "rev-vdW-DF2": [-0.58, 0.5, 9.0, 9.7, 10.3], "r²SCAN+rVV10": [-0.66, 0.47, 9.2, 9.9, 10.5], "optB88-vdW": [-0.58, 0.53, 8.6, 9.4, 10.0], "RPBE": [-0.64, 0.37, 10.3, 10.8, 11.2], "bonds_at_the_saddle": "C–H 1.54 Å", "log10_prefactor": 14.1}, {"step": "RhCp(CO)2* → RhCp(CO)2(g)", "rev-vdW-DF2": [4.12, 4.12, -25.5, -17.8, -12.4], "r²SCAN+rVV10": [4.75, 4.75, -32.2, -23.3, -17.1], "optB88-vdW": [3.96, 3.96, -23.8, -16.4, -11.2], "RPBE": [1.67, 1.67, 0.6, 3.8, 6.0], "log10_prefactor": 18.4}], "HCOOH*": [{"step": "HCOOH* → HCOO* + H*", "rev-vdW-DF2": [-0.68, 0.4, 10.5, 11.0, 11.3], "r²SCAN+rVV10": [-0.82, 0.41, 10.4, 10.9, 11.2], "optB88-vdW": [-0.69, 0.41, 10.5, 10.9, 11.2], "RPBE": [-0.5, 0.46, 9.8, 10.4, 10.8], "bonds_at_the_saddle": "O–H 1.48 Å", "log10_prefactor": 14.5}, {"step": "HCOOH* → COOH* + H*", "rev-vdW-DF2": [-0.78, 0.22, 10.2, 10.4, 10.6], "r²SCAN+rVV10": [-1.0, 0.07, 11.8, 11.7, 11.7], "optB88-vdW": [-0.67, 0.32, 9.2, 9.6, 9.9], "RPBE": [-0.4, 0.56, 6.6, 7.4, 8.0], "bonds_at_the_saddle": "C–H 1.32 Å", "log10_prefactor": 12.4}, {"step": "HCOOH* → HCOOH(g)", "rev-vdW-DF2": [0.79, 0.79, 8.2, 9.5, 10.4], "r²SCAN+rVV10": [0.98, 0.98, 6.1, 7.8, 9.0], "optB88-vdW": [0.82, 0.82, 7.8, 9.2, 10.1], "RPBE": [0.17, 0.17, 13.0, 13.1, 13.1], "log10_prefactor": 16.4}], "(Cp)*": [{"step": "(Cp)* → CHCHCHCHCH*", "values": "as above"}, {"step": "(Cp)* → cyclo[CCHCHCHCH]* + H*", "rev-vdW-DF2": [0.83, 1.32, 0.3, 2.5, 4.1], "r²SCAN+rVV10": [0.79, 1.3, 0.5, 2.7, 4.2], "optB88-vdW": [0.85, 1.41, -0.7, 1.7, 3.4], "RPBE": [0.87, 1.39, -0.4, 1.9, 3.6], "bonds_at_the_saddle": "C–H 1.68 Å", "log10_prefactor": 14.1}], "CO*": [{"step": "CO* → CO(g)", "values": "as above"}, {"step": "CO* → C* + O*", "rev-vdW-DF2": [0.24, 2.0, -8.6, -5.0, -2.5], "r²SCAN+rVV10": [0.05, 2.01, -8.7, -5.1, -2.5], "optB88-vdW": [0.37, 2.13, -10.0, -6.1, -3.4], "RPBE": [0.64, 2.31, -11.9, -7.7, -4.8], "bonds_at_the_saddle": "C–O 1.87 Å", "log10_prefactor": 12.6}]}, "the_precursor_alone": {"about": "One dose and purge of the precursor on the clean face at 400 °C, in rev-vdW-DF2's simulation.", "gases_given_off_less_taken_up_per_nm2": {"CO(g)": 6.7, "H2(g)": 5.1, "RhCp(CO)2(g)": -3.3, "CpH(g)": 0.16}, "left_on_each_nm2": {"C*": 5.0, "CCHCHC*": 1.4, "CHCCHC*": 1.3}, "one_of_its_routes": "RhCp(CO)2(g) → Rh(s) + CHCCHC* + 2 CO(g) + 3/2 H2(g) + C*", "steps": [{"step": "RhCp(CO)2(g) → RhCp(CO)2*", "values": "as above"}, {"step": "RhCp(CO)2* → RhCp(CO)* + CO*", "values": "as above"}, {"step": "RhCp(CO)* → Rh(Cp)* + CO*", "values": "as above"}, {"step": "Rh(Cp)* → Rh* + (Cp)*", "values": "as above"}, {"step": "(Cp)* → CHCHCHCHCH*", "values": "as above"}, {"step": "CHCHCHCHCH* → CHCHCCHCH* + H*", "values": "as above"}, {"step": "CHCHCCHCH* → CHCHCCHC* + H*", "values": "as above"}, {"step": "CHCHCCHC* → CHCCHC* + CH*", "values": "as above"}, {"step": "CO* → CO(g)", "times": "2", "values": "as above"}, {"step": "CH* → C* + H*", "values": "as above"}, {"step": "2 H* → H2*, with no saddle by assumption", "times": "3/2", "values": "as above"}, {"step": "H2* → H2(g)", "times": "3/2", "values": "as above"}, {"step": "Rh* → Rh(s)", "values": "as above"}]}, "by_thermodynamics": {"about": "Each reactant's most favourable overall reaction by itself or with the film, whatever its rate, among the calculated solids and this network's gases, by rev-vdW-DF2's free energy at 300 °C.", "RhCp(CO)2": {"reaction": "RhCp(CO)2(g) → Rh(s) + 19/4 C(s) + CO2(g) + 5/4 CH4(g)", "electronic energy, and free energy at 200, 300 and 400 °C with each gas at 1 bar, in eV": {"rev-vdW-DF2": [-3.49, -3.92, -4.01, -4.08], "r²SCAN+rVV10": [-3.61, -4.04, -4.12, -4.2], "optB88-vdW": [-3.52, -3.95, -4.04, -4.11], "RPBE": [-2.49, -2.91, -3.0, -3.07]}, "agreement": "The functionals agree on the sign at 300 °C, where they differ by up to 1.12 eV, or 30% of its mean size."}, "HCOOH": {"reaction": "HCOOH(g) → 3/4 CO2(g) + 1/4 CH4(g) + 1/2 H2O(g)", "electronic energy, and free energy at 200, 300 and 400 °C with each gas at 1 bar, in eV": {"rev-vdW-DF2": [-0.48, -0.78, -0.84, -0.9], "r²SCAN+rVV10": [-0.51, -0.81, -0.87, -0.93], "optB88-vdW": [-0.5, -0.8, -0.86, -0.92], "RPBE": [-0.62, -0.92, -0.98, -1.04]}, "agreement": "The functionals agree on the sign at 300 °C, where they differ by up to 0.14 eV, or 16% of its mean size."}}, "decomposition_in_the_gas": {"method": "Single points in Gaussian bases in our DFT code, on PBE0-D3(BJ) structures, for the single steps that a search with the learned potential OrbMol-v2 found likeliest. Saddles have transition-state theory's rates, and bonds that break without one a ceiling, from rejoining at every collision. The rates are for 10 Pa of the vapour in 100 Pa of N2, and are forward ones alone, so less is lost where the products rejoin. Surfaces, chains and routes of several steps aren't counted, and can be far faster. Against 5 measured rates of silanes' and aluminium alkyls' eliminations at high pressure, the rates were off by a mean factor of 18.1 in ωB97M-V, 19.8 in PBE0-D3(BJ) and 86.0 in r²SCAN-D4. As free-energy barriers, in ωB97M-V, 8 differences between them of over 0.2 eV (0.68 on average) were 29% off, and 100% had the right sign. So ωB97M-V missed our pass mark (tenfold, with differences under 50% off and 85% right in sign). No transition metal's rate was checked, nor the slowing at low pressure. These rates aren't in the simulation.", "RhCp(CO)2": {"fastest_at_400_°C": "RhCp(CO)2 → RhCp(CO) + CO", "log10 of a ceiling on the calculated channels' forward rate per second at 200, 300 and 400 °C": {"ωB97M-V": [-5.1, -1.1, 1.8], "PBE0-D3(BJ)": [-8.3, -3.7, -0.5], "r²SCAN-D4": [-9.8, -5.0, -1.6], "ωB97M(2)": [-7.9, -3.4, -0.2], "CCSD(T)": [-7.0, -2.6, 0.5]}}, "HCOOH": {"fastest_at_400_°C": "HCOOH → H2O + CO", "log10 of the calculated channels' forward rate per second at 200, 300 and 400 °C": {"ωB97M-V": [-18.4, -13.1, -9.4], "PBE0-D3(BJ)": [-18.0, -12.8, -9.1], "r²SCAN-D4": [-16.7, -11.7, -8.2], "ωB97M(2)": [-18.3, -13.0, -9.3], "CCSD(T)": [-18.4, -13.1, -9.3]}}}}, "simulated_growth": {"about": "Simulated every 25 °C. Growth is the metal's atoms a nm² in the last cycle, and counts from 0.15. It's unlimited, as in chemical vapour deposition, if it's over 30 or if a dose of the precursor by itself still deposits over a quarter as much after 200 to 1,900 s of it, on the shared steps, which lack any traps or routes that this cycle's add. That deposit may then still be changing, by tenfold or more. What one reactant deposits otherwise is named at about that share, and etching is a net loss of the metal. Such rates assume an endless supply of gas. Self-limited growth needn't be saturated, since the cycle may clear the residues that stop a reactant by itself. A window is where growth is self-limited, the metal's share of the deposit is within 9 at.% of the film's, the precursor doesn't go on depositing with its residues, and no foreign solid is named. One is named only if it's favoured at the end of every dose (in unlimited growth, of the precursor's), among the elements and the incomplete set of compounds, nearly all binary, that were calculated. The face also has to hold over one atom a nm² of each of its foreign elements, even if only in whole ligands, so a solid may be favoured within a window too. Of several, the one that gains most for each of its atoms is named, though another may be more stable. Where the cycles swing, and no solid passes that test in all of them, one that passes it in over half of them is named. All four functionals put every checked deposition from a halide, a carbonyl or RuO4 too far uphill, by about half of its enthalpy's mean size, so a lack of growth, or etching, may be false even where they agree.", "doubt": "As the precursor lands, a ligand already lets go of much of its hold on the metal, so its binding includes that, and its first barriers aren't those of the whole molecule. Whether a search finds such a form is partly chance, and can make similar precursors' binding differ by over 2 eV. The precursor's carbon has no sink in the model's main runs, so any that stays shuts the face, and limits the growth by assumption. A lack of deposition by the precursor alone, or a window's upper end, is therefore no sign that it's stable. In the other limit, if its carbon can also become graphite with no barrier, which may be too easy, the precursor alone first goes on depositing at 250 °C in rev-vdW-DF2. Only bare C atoms and chains become graphite, so any other fragments can jam the face, and delay that by over 100 K. At 400 and 550 °C in rev-vdW-DF2; 500 °C in r²SCAN+rVV10; 375 to 400 and 475 °C in optB88-vdW the cycles don't settle, but swing, and their mean is given. Such swings need the model's uniform layer, and may not be real. Near or below the simulated amounts of C*, DFT's layers rebuild the face or react, so their saturation is unsure, and a real face may go on reacting.", "rev-vdW-DF2": {"outcomes": {"50 to 425 °C": "no growth of Rh, with solid C favoured", "450 to 525 °C": "self-limited growth, with solid C favoured", "550 to 650 °C": "self-limited growth"}, "°C": [100, 150, 200, 250, 300, 350, 400], "Rh in a cycle": [0, 0, 0, 0, 0, 0, 0.067], "Rh from the precursor alone, with no sink for its carbon": [0, 0, 0, 0, 0, 0, 0], "Rh from the precursor alone, if its residues can form solids, and its carbon graphite, with no barrier": [0, 0.027, 0.024, 2.4, 43, 60, 72], "earlier_cycles_that_did_grow_where_the_last_doesn't,_if_ten_or_more": {"100 °C": 11}, "where_the_layer_swings_from_cycle_to_cycle_so_that_the_last_ones'_mean_is_given": "400 to 550 °C", "C left in broken ligands by its first dose": [7.2, 17, 17, 17, 17, 16, 16], "at_400_°C_where_the_cycles_give_no_growth": {"left_on_each_nm2": {"C*": 8.2, "CCHCHC*": 1.1, "CHCCHC*": 0.35}}}, "r²SCAN+rVV10": {"outcomes": {"50 to 100 °C": "no growth of Rh, with solid C favoured", "125 °C": "self-limited growth, with solid C favoured", "150 to 325 °C": "no growth of Rh, with solid C favoured", "350 to 475 °C": "self-limited growth, with solid C favoured", "500 to 650 °C": "self-limited growth"}, "°C": [100, 150, 200, 250, 300, 350, 400], "Rh in a cycle": [0.11, 0, 0, 0, 0.015, 0.49, 2.1], "Rh from the precursor alone, with no sink for its carbon": [0.026, 0, 0, 0, 0, 0, 0], "Rh from the precursor alone, if its residues can form solids, and its carbon graphite, with no barrier": [0.015, 0.014, 0.025, 0.023, 14, 34, 40], "still_changing_in_the_last_cycle": "125 °C", "where_the_layer_swings_from_cycle_to_cycle_so_that_the_last_ones'_mean_is_given": "450 to 550 °C", "C left in broken ligands by its first dose": [7.2, 11, 16, 17, 17, 16, 16], "at_100_°C_where_the_cycles_give_no_growth": {"left_on_each_nm2": {"CO*": 7.2, "H*": 5.5, "O*": 1.1, "CHCHCCHCH*": 0.74}, "most_limiting_step": "None was confirmed. Making CO* → CO(g) ten times faster both ways raises the growth a few cycles later from 0.11 to 0.33, the most of 19 tried that pile up no residue, but that gain fades. Over the last 20 of 200 more cycles the mean growth is 0.11 with that haste, and 0.11 without. No other step was followed so long."}}, "optB88-vdW": {"outcomes": {"50 to 300 °C": "no growth of Rh, with solid C favoured", "325 to 450 °C": "self-limited growth, with solid C favoured", "475 to 650 °C": "self-limited growth"}, "°C": [100, 150, 200, 250, 300, 350, 400], "Rh in a cycle": [0.025, 0, 0, 0, 0.041, 0.45, 0.29], "Rh from the precursor alone, with no sink for its carbon": [0, 0, 0, 0, 0, 0, 0], "Rh from the precursor alone, if its residues can form solids, and its carbon graphite, with no barrier": [0, 0.03, 0.14, 4.9, 40, 83, 120], "still_changing_in_the_last_cycle": "75 °C", "where_the_layer_swings_from_cycle_to_cycle_so_that_the_last_ones'_mean_is_given": "350 to 500 °C", "C left in broken ligands by its first dose": [5.3, 17, 17, 17, 17, 17, 16], "at_300_°C_where_the_cycles_give_no_growth": {"left_on_each_nm2": {"CCHCHC*": 3.5, "C*": 2.4, "O*": 0.33, "CHCCHC*": 0.17}, "most_limiting_step": "C* + O* → CO*, in the dose and purge of HCOOH. Its barrier on the bare face is 1.76 eV. Made ten times faster both ways, it raises the growth a few cycles later from 0.041 to 0.14, the most of 31 tried that pile up no residue. Over the last 20 of 200 more cycles the mean growth is 0.13 with that haste, and 0.041 without."}}, "RPBE": {"outcomes": {"50 to 650 °C": "no growth of Rh, with solid C favoured"}, "°C": [100, 150, 200, 250, 300, 350, 400], "Rh in a cycle": [0, 0, 0, 0, 0, 0, 0], "Rh from the precursor alone, with no sink for its carbon": [0, 0.0064, 0, 0, 0, 0, 0], "Rh from the precursor alone, if its residues can form solids, and its carbon graphite, with no barrier": [0.011, 0.028, 0.019, 3.8, 49, 130, 900], "C left in broken ligands by its first dose": [5.2, 11, 13, 13, 12, 12, 9.6], "at_400_°C_where_the_cycles_give_no_growth": {"left_on_each_nm2": {"C*": 9.6}, "most_limiting_step": "Rh(cyclo[CCHCHCHCH])(CO)2* → Rh(CO)2* + cyclo[CCHCHCHCH]*, in the dose and purge of RhCp(CO)2. Its barrier on the bare face is 0.62 eV. Made ten times faster both ways, it raises the growth a few cycles later from 1.4e-07 to 2.4e-07, the most of 27 tried that pile up no residue. Over the last 20 of 200 more cycles the mean growth is 2.5e-07 with that haste, and 1.4e-07 without."}}, "rev-vdW-DF2, if every adsorbate crowds every other": {"50 to 650 °C": "no growth of Rh, with solid C favoured"}}, "one_simulated_cycle": {"about": "The mean of the last 30 of the 100 cycles, which swing, of rev-vdW-DF2's simulation at 450 °C, on each nm². Only the largest amounts are given.", "doses": [{"dose": "RhCp(CO)2", "gases_given_off_less_taken_up": {"H2(g)": 0.41, "CO(g)": 0.41, "RhCp(CO)2(g)": -0.2, "C2H2(g)": 0.021}, "left_after_its_purge": {"C*": 11, "CCHCHC*": 0.51, "CHCCHC*": 0.093}}, {"dose": "HCOOH", "gases_given_off_less_taken_up": {"HCOOH(g)": -72000, "H2(g)": 71000, "CO2(g)": 71000, "CO(g)": 900, "H2O(g)": 900, "C2H2(g)": 0.065}, "left_after_its_purge": {"C*": 10, "CCHCHC*": 0.48, "CHCCHC*": 0.057}}]}, "simulated_window_up_to_400_°C": {"rev-vdW-DF2": "none", "r²SCAN+rVV10": "none", "optB88-vdW": "none", "RPBE": "none", "agreement": "No functional has one.", "rev-vdW-DF2, if every adsorbate crowds every other": "none", "self-limited growth, without the window's other conditions": {"rev-vdW-DF2": "none", "r²SCAN+rVV10": "125 and 350 to 400 °C", "optB88-vdW": "325 to 400 °C", "RPBE": "none"}}}